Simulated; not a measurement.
{"step": "Co(iPr-dad)* → Co* + iPr-dad*", "abbreviations": {"iPr-dad": "1,4-diisopropyl-1,4-diazabutadiene, C8H16N2"}, "face": "CoSi₂(110)", "about": "Part of a network of reactions for the thermal atomic layer deposition of CoSi2 on itself. The slab was cut from the crystal at rev-vdW-DF2's lattice (a = 5.349 Å), and is 7.6 Å thick, with its lowest 60% of atoms held and Co and Si outermost. In rev-vdW-DF2 its surface energy is 16% above that of the lowest face that was tried, (111), at chemical potentials midway between those of the film's equilibria with its two neighbouring solids. In rev-vdW-DF2's tests of this slab with Cl, CO and an adatom, a finer k-mesh than the energies' moved an energy of adsorption by up to 0.03 eV (1.8%), a wider cell (where the site was the same) by 0.02 eV (1.3%), and more held layers by 0.03 eV (1.8%), where the percentages are of those energies' mean size.", "method": "Plane-wave PAW DFT in our DFT code. rev-vdW-DF2 made the structures and vibrations, from starts that learned potentials proposed, and r²SCAN+rVV10, optB88-vdW and RPBE are single points on those structures. optB88-vdW is close kin to rev-vdW-DF2, so their agreement shows little, and RPBE has no dispersion, so it binds large fragments too weakly. A star marks what is adsorbed. Each fragment is alone in its cell on a clean face, where a film that grows is crowded and rough. Energies are electronic, with no zero-point energy unless they say so. The slab is Co40Si80, with its lowest 72 atoms held, in a cell of 1.62 nm² by 27.5 Å, with a dipole correction. Its k-mesh is 2×2 shifted for structures and 2×2 shifted for energies, which are extrapolated from a Gaussian smearing of 0.2 eV. Each energy had a search for lower electronic states. rev-vdW-DF2's also tested for a magnet, and the other methods have spin only where it found one. Wavenumbers are with the slab held still, so by the reduced mass the stretch of a bond to one of its atoms is too low, by up to about half where that atom is much the lighter. Reactants and products are each at their lowest found, and apart, from runs that aren't among those timed here. Atoms count as bonded within 1.22 times the sum of their covalent radii plus 0.1 Å, and hollows of different stacking aren't told apart.", "search": "The learned potential PET-MAD began 32 scans, and refined the lowest, which it also tried at 24 other places. Another learned potential climbed from 32 copies of the lowest tops. DFT tried 3 of the lowest paths, and a lower one may exist. Moves between sites and conformers are taken to be faster than the step. One calculator jumped between all these structures, which is the likely cause of any warning on its trajectory's energy.", "known_errors": ["Against 15 barriers of small molecules on Ru, Rh, Ir and NiAl, derived from measurements (three are those of functionals that match molecular beams, one of them RPBE), the mean absolute error was 0.41 eV (46% of the mean size) in rev-vdW-DF2, 0.50 (55%) in r²SCAN+rVV10, 0.35 (39%) in optB88-vdW and 0.16 (18%) in RPBE. On average rev-vdW-DF2 put the 7 from the gas 0.56 eV (77%) too low, the 5 splittings on the surface 0.29 eV (31%) too low and the 3 recombinations 0.28 eV (22%) too high. In rev-vdW-DF2, 29 differences between them of over 0.2 eV (0.87 on average) were 58% off, and 86% had the right sign. So rev-vdW-DF2 missed our pass mark (0.2 eV and 25%, with differences under 50% off and 85% right in sign). RPBE met it. Trends between faces are barely tested. No measured case had a halogen, a precursor or a large ligand, or was on Mo or a silicide.", "In all 26 whole reactions that were checked against tabulated enthalpies (of metal halides, carbonyls and RuO₄), all four methods put the way from the gaseous precursor to the film too far uphill, by a mean 1.6 to 1.9 eV a molecule (47% to 57% of the mean size). Their spread doesn't show this error, and how it's shared among the steps is unknown.", "A random 162 steps were searched again on PET-MAD alone, about three times as hard and from another seed. In rev-vdW-DF2 its top was over 0.1 eV lower (about 14% of a typical barrier) in 24, and that much higher in 11. Only 10 of the lower ones were converged saddles that lead to the products, and those were at most 0.5 eV lower.", "As a test of the program alone, VASP made r²SCAN+rVV10 single points on the same structures for 1099 steps of smaller fragments without spin. Its barriers differed from our DFT code's by a mean 0.004 eV (0.6% of their mean size), and by at most 0.03."], "outcome": "In DFT a rough band between a minimum of the reactants and one of the products showed no saddle above both, so the top is the highest minimum on it.", "top_above_the_reactants_eV": {"rev-vdW-DF2": 0.5, "r²SCAN+rVV10": 0.62, "optB88-vdW": 0.47, "RPBE": 0.26, "range": "0.36 eV, 78% of their mean size (0.15 eV without RPBE)"}, "reaction_energy_eV": {"rev-vdW-DF2": -0.3, "r²SCAN+rVV10": -0.36, "optB88-vdW": -0.29, "RPBE": -0.17, "range": "0.19 eV, 68% of their mean size (0.07 eV without RPBE)", "signs": "agree"}, "rates": {"about": "By transition-state theory, at kT/h over the highest in free energy of the top and the two sides, with no tunnelling, diffusion or count of equivalent paths. Where two fragments meet, a constant is per site, and is to be multiplied by both coverages. The adsorbate's atoms vibrate harmonically on a rigid slab, with imaginary modes and those under 50 cm⁻¹ raised to that, which understates the entropy of what is loosely bound.", "°C": [200, 300, 400], "forward": {"rev-vdW-DF2_zero_point_change_to_the_top_eV": -0.02, "rev-vdW-DF2_prefactor_over_the_top_at_300_°C_per_s": "3.0e+13", "log10_rate_constant_per_s": {"rev-vdW-DF2": [8.2, 9.2, 9.9], "r²SCAN+rVV10": [6.9, 8.2, 9.0], "optB88-vdW": [8.5, 9.4, 10.1], "RPBE": [10.8, 11.3, 11.7], "range": [3.9, 3.1, 2.7], "range_without_RPBE": [1.6, 1.2, 1.1]}}, "backward": {"rev-vdW-DF2_zero_point_change_to_the_top_eV": -0.01, "rev-vdW-DF2_prefactor_over_the_top_at_300_°C_per_s": "3.6e+13", "log10_rate_constant_per_s": {"rev-vdW-DF2": [5.1, 6.6, 7.7], "r²SCAN+rVV10": [3.1, 5.0, 6.3], "optB88-vdW": [5.5, 7.0, 8.0], "RPBE": [8.9, 9.8, 10.4], "range": [5.8, 4.8, 4.1], "range_without_RPBE": [2.4, 2.0, 1.7]}}}, "in_rev-vdW-DF2": {"apart": {"Co(iPr-dad)*": "Co to 4 Co and 6 Si; N to 1 Co; C to 1 Si; N to 1 Si", "Co*": "Co to 4 Co and 6 Si", "iPr-dad*": "N to 2 Si; N to 1 Co and 1 Si"}, "along_the_path": {"before": {"eV_against_the_top_on_the_structures_mesh": -0.48, "parting_Co1–N17_Å": 2.05, "bonded": "Co to 4 Co and 6 Si; N to 1 Co; C to 1 Si; N to 1 Si"}, "top": {"eV_against_the_top_on_the_structures_mesh": 0.0, "parting_Co1–N17_Å": 3.17, "bonded": "Co to 4 Co and 6 Si; N to 1 Co; C to 1 Si; N to 1 Si"}, "after": {"eV_against_the_top_on_the_structures_mesh": 0.0, "parting_Co1–N17_Å": 3.17, "bonded": "Co to 4 Co and 6 Si; N to 1 Co; C to 1 Si; N to 1 Si"}}, "at_the_top": {"bonds_to_the_slab_Å": {"Co1–Si(s)": [2.26, 2.29, 2.29, 2.35, 2.43, 2.57], "Co1–Co(s)": [2.52, 2.56, 2.58, 2.69], "N12–Co(s)": [2.02], "C15–Si(s)": [1.95], "N17–Si(s)": [1.78]}, "own_bonds_Å": {"C2–C6": 1.53, "C6–C8": 1.53, "C6–N12": 1.5, "N12–C13": 1.29, "C13–C15": 1.5, "C15–N17": 1.45, "N17–C18": 1.48, "C18–C20": 1.53, "C18–C24": 1.53}, "bader_charge_e": -1.52, "bader_charges_e": {"Co1": -0.29, "C2": 0.02, "C6": 0.3, "C8": 0.02, "N12": -1.1, "C13": 0.63, "C15": -0.21, "N17": -1.36, "C18": 0.34, "C20": 0.01, "C24": 0.02}, "work_function_eV": {"clean": 5.1, "with_it": 4.15}, "d_band_centre_of_the_bonded_atoms_when_clean_eV": -1.3, "largest_move_of_a_slab_atom_Å": 0.27, "wavenumbers_cm-1": "47 54 68 76 91 108 146 157 183 210 215 224 233 238 242 261 272 293 304 373 405 415 438 476 508 573 599 676 814 823 856 893 904 907 920 930 937 985 1036 1081 1101 1110 1118 1143 1150 1157 1251 1284 1287 1304 1333 1342 1345 1352 1363 1367 1427 1428 1429 1431 1443 1448 1449 1457 1573 2814 2820 2927 2928 2932 2934 2943 2991 2995 3002 3006 3008 3011 3013 3016 3018", "structure_Å": "Co1 0.00 0.00 -0.16; C2 -3.64 2.23 3.46; H3 -4.49 1.88 4.06; H4 -3.07 2.96 4.05; H5 -4.03 2.74 2.56; C6 -2.75 1.05 3.08; H7 -3.34 0.34 2.48; C8 -2.23 0.30 4.30; H9 -3.08 -0.20 4.78; H10 -1.77 0.97 5.05; H11 -1.50 -0.47 4.02; N12 -1.69 1.54 2.14; C13 -0.54 1.85 2.64; H14 -0.36 1.72 3.71; C15 0.58 2.44 1.83; H16 0.74 3.47 2.22; N17 1.83 1.72 1.78; C18 2.82 1.80 2.88; H19 3.80 1.58 2.41; C20 2.92 3.20 3.50; H21 3.08 3.97 2.73; H22 2.01 3.46 4.07; H23 3.76 3.23 4.19; C24 2.57 0.73 3.94; H25 3.37 0.74 4.70; H26 1.61 0.89 4.46; H27 2.54 -0.27 3.48; Co(s) -1.09 -1.42 -1.93; Co(s) 1.10 1.66 -1.77; Si(s) 1.15 -0.69 -1.98; Si(s) -1.15 0.93 -1.91; Co(s) -2.13 1.62 0.17; Co(s) 2.17 -1.39 -0.04; Si(s) -2.23 -0.71 -0.03; Si(s) -0.06 2.57 -0.01; Si(s) 0.02 -2.29 0.04; Si(s) 2.21 0.94 0.22"}}, "notes": ["Whatever has over nine atoms other than H is in a wider cell than the rest. Each energy is taken against its own cell's clean slab.", "Another path has a saddle in rev-vdW-DF2, at +0.39 eV from this top."], "run_times": ["a search for a fragment's poses with the learned potential PET-MAD (147 atoms): 2,204 s on 16 vCPUs (Intel Xeon).", "a search for a step's saddles with the learned potential PET-MAD (147 atoms): 2,646 s on 16 vCPUs (Intel Xeon).", "rev-vdW-DF2 search for a saddle and its ends in our DFT code, with the learned potential PET-MAD choosing the steps, 2 runs (147 atoms): 1,159 to 4,858 s each on 16 vCPUs (AMD EPYC, Intel Xeon).", "rev-vdW-DF2 relaxation of a slab in our DFT code (120 atoms): 55 s on 16 vCPUs (AMD EPYC).", "rev-vdW-DF2 single point on a slab in our DFT code, with a search for lower electronic states, 3 runs (120 to 147 atoms): 70 to 810 s each on 16 vCPUs (AMD EPYC, Intel Xeon).", "r²SCAN+rVV10 single point on a slab in our DFT code, with a search for lower electronic states, 2 runs (120 to 147 atoms): 186 to 239 s each on 16 vCPUs (AMD EPYC).", "optB88-vdW single point on a slab in our DFT code, with a search for lower electronic states, 2 runs (120 to 147 atoms): 33 to 84 s each on 16 vCPUs (AMD EPYC, Intel Xeon).", "RPBE single point on a slab in our DFT code, with a search for lower electronic states, 2 runs (120 to 147 atoms): 49 to 148 s each on 16 vCPUs (AMD EPYC, Intel Xeon).", "searches for saddles and their ends with a learned potential, and not DFT (147 atoms): 49 s on one shared H100.", "rev-vdW-DF2 force constants of an adsorbate by finite differences in our DFT code, 5 runs (147 atoms): 796 to 1,595 s each on 16 vCPUs (AMD EPYC, Intel Xeon)."]}